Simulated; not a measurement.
{"formula": "PbHfCl6", "space_group": "P-31c", "property": "refractive index and optical absorption", "method": {"name": "r²SCAN+rVV10 by independent particles, moved to HSE06's gap, without excitons, local fields, phonons or spin–orbit coupling", "program": "dft", "known_error": "In our tests on 54 crystals with direct gaps over 1.2 eV, it missed the refractive index measured below the gap by 3% on average, while Abbe numbers were about a quarter too high, and absorption near the edge was often only half the measured."}, "notes": ["Local fields would lower the index and the absorption most for light polarised perpendicular to its layers. In our tests on four layered semiconductors, that index less the one within the layers was 0.2 to 0.6 too high, so a large birefringence may be half the real one, and a small one many times too small or of the wrong sign. If p, d or f levels of Pb form a band edge, spin–orbit coupling mixes them, which can brighten a weak or forbidden transition, though not one that parity forbids.", "The onsets share the error of HSE06's gap. In our tests on ten halides of Tl or Pb, HSE06 without spin–orbit coupling missed the measured gap by 0.3 eV on average, either way.", "In our tests on five halides of Tl or Pb, HSE06's gap with the coupling was 0.4 to 1.0 eV narrower than the measured one.", "Coordinates of k are in the reciprocal axes of the conventional cell.", "The remaining notes are on the crystal's structure and ground state.", "The gap of a halide in r²SCAN+rVV10 is typically 25 to 35% too narrow, by our tests.", "With spin–orbit coupling a gap in r²SCAN+rVV10 is usually too narrow, so it needn't be nearer the real one than the gap without."], "caution": "Some of these results are doubtful; see the notes after them.", "structure": {"cell": {"a": 6.953, "c": 11.469}, "sites": [["Pb", "2a", 0, 0, 0.25], ["Hf", "2c", "1/3", "2/3", 0.25], ["Cl", "12i", 0.0456, 0.3787, 0.1255]], "relaxed_in": "r²SCAN+rVV10", "starting_structure": "a guess, made by putting other elements into another crystal's structure, and relaxing or resizing it with learned potentials"}, "values": {"refractive_index_at_long_wavelengths": 1.9, "electronic_permittivity": 3.61, "refractive_index_at_589_nm": 1.95, "refractive_index_at_589_nm_by_polarisation": {"across c": 1.98, "along c": 1.89}, "birefringence_at_long_wavelengths": 0.083, "birefringence_at_589_nm": 0.098, "abbe_number": 24, "onset_of_direct_absorption_at_1_per_μm_eV": 4.98, "onset_above_band_gap_eV": 0.03, "onset_of_direct_absorption_at_10_per_μm_eV": 4.99, "direct_absorption_at_589_nm_per_μm": 0, "efficiency_of_an_ideal_solar_cell_0.5_μm_thick_by_direct_absorption_percent": 0.0}, "ground_state": {"method": "r²SCAN+rVV10", "program": "dft", "energy_above_hull_meV_per_atom": 15, "magnetic_order": "none"}, "notes_on_the_results": {"notes": ["Every transition is moved up by 0.77 eV, which makes the least direct gap 4.98 eV, as in HSE06. The band gap in HSE06 is 4.95 eV, and without phonons nothing is absorbed between the two.", "The transition across r²SCAN+rVV10's least direct gap, at a point near k = (0.17, 0.17, 0.33), is weak: its Kane energy 2|p|²/m is 0.86 eV, as a mean over polarisations (1.2 across c and 0.09 along c). The first transition at that point whose mean Kane energy is 1 eV or more lies 0.15 eV higher. But absorption is strong just above that gap, so the transition across the least direct gap doesn't describe the edge.", "The polarisations' onsets lie close together: their spread, from where one reaches 1 per μm to where all do, is 0.02 eV.", "Up to 12 eV, the mean ε₂, smoothed by 0.1 eV, has 6 peaks, of which the lowest in energy and the most prominent are 5.8 at 5.1 eV, 4.7 at 5.8 eV, 6.7 at 6.5 eV and 3.9 at 8.8 eV.", "Spin–orbit coupling, which is left out, narrows the least direct gap by 0.42 eV, and may move the onsets by as much."]}, "run_times": {"this_property": ["HSE06 single point with band energies (16 atoms, 12 k-points, bands at 6 k-points): 44 s on 16 vCPUs (Intel Xeon).", "r²SCAN+rVV10 single point with independent-particle optics (16 atoms, 48 k-points, 177 bands, k·p interpolation between the k-points): 98 s on 4 vCPUs (Intel Xeon).", "r²SCAN+rVV10 single point with independent-particle optics (16 atoms, 48 k-points, 1 k-point for the optics, 51 empty bands): 47 s on 4 vCPUs (Intel Xeon).", "Together these used 21 vCPU-minutes."]}}